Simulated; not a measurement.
{"step": "MoCp2(NH)* → MoCp2* + NH*", "abbreviations": {"Cp": "cyclopentadienyl, C5H5"}, "face": "β-Mo₂N(001)", "about": "Part of a network of reactions for the thermal atomic layer deposition of Mo2N on itself. The slab was cut from the crystal at rev-vdW-DF2's lattice (a = 4.244, c = 7.987 Å), and is 10.3 Å thick, with its lowest 67% of atoms held and Mo and N outermost. In rev-vdW-DF2 it had the lowest surface energy of 12 endings with the film's own formula, of 8 low-index faces that aren't polar, each in its smallest cell. In rev-vdW-DF2's tests of this slab with Cl, CO and an adatom, a finer k-mesh than the energies' moved an energy of adsorption by up to 0.03 eV (1.3%), a wider cell (where the site was the same) by 0.01 eV (0.4%), and more held layers by 0.01 eV (0.6%), where the percentages are of those energies' mean size. In rev-vdW-DF2 3.5% of the bulk crystal's phonon modes are imaginary, down to 125i cm⁻¹, so it may distort, though this slab didn't. By that functional's static energies this ending would take up more N wherever the film is stable, so a lone fragment here binds to a face that would probably be partly covered. Vibrations are taken on a rigid slab, so by the reduced mass the stretch of a bond to one of its N, other than H's, can be a quarter or more too low. The film is taken to be this form of the crystal, though it may grow in another, or be amorphous.", "method": "Plane-wave PAW DFT in our DFT code. rev-vdW-DF2 made the structures and vibrations, from starts that learned potentials proposed, and r²SCAN+rVV10, optB88-vdW and RPBE are single points on those structures. optB88-vdW is close kin to rev-vdW-DF2, so their agreement shows little, and RPBE has no dispersion, so it binds large fragments too weakly. A star marks what is adsorbed. Each fragment is alone in its cell on a clean face, where a film that grows is crowded and rough. Energies are electronic, with no zero-point energy unless they say so. The slab is Mo108N54, with its lowest 108 atoms held, in a cell of 1.62 nm² by 27.5 Å, with a dipole correction. Its k-mesh is 2×2 shifted for structures and 2×2 shifted for energies, which are extrapolated from a Gaussian smearing of 0.2 eV. Each energy had a search for lower electronic states. rev-vdW-DF2's also tested for a magnet, and the other methods have spin only where it found one. Wavenumbers are with the slab held still, so by the reduced mass the stretch of a bond to one of its atoms is too low, by up to about half where that atom is much the lighter. Reactants and products are each at their lowest found, and apart, from runs that aren't among those timed here. Atoms count as bonded within 1.22 times the sum of their covalent radii plus 0.1 Å, and hollows of different stacking aren't told apart.", "search": "The learned potential PET-MAD began 18 scans and 40 guesses with the bonds half made, and refined the lowest, which it also tried at 24 other places. Another learned potential climbed from 32 copies of the lowest tops. A second search began from a low pose of MoCp2(NH)* that DFT had relaxed, and DFT also tried pulling that apart. DFT tried 3 of the lowest paths, and a lower one may exist. Moves between sites and conformers are taken to be faster than the step. One calculator jumped between all these structures, which is the likely cause of any warning on its trajectory's energy.", "known_errors": ["Against 15 barriers of small molecules on Ru, Rh, Ir and NiAl, derived from measurements (three are those of functionals that match molecular beams, one of them RPBE), the mean absolute error was 0.41 eV (46% of the mean size) in rev-vdW-DF2, 0.50 (55%) in r²SCAN+rVV10, 0.35 (39%) in optB88-vdW and 0.16 (18%) in RPBE. On average rev-vdW-DF2 put the 7 from the gas 0.56 eV (77%) too low, the 5 splittings on the surface 0.29 eV (31%) too low and the 3 recombinations 0.28 eV (22%) too high. In rev-vdW-DF2, 29 differences between them of over 0.2 eV (0.87 on average) were 58% off, and 86% had the right sign. So rev-vdW-DF2 missed our pass mark (0.2 eV and 25%, with differences under 50% off and 85% right in sign). RPBE met it. Trends between faces are barely tested. No measured case had a halogen, a precursor or a large ligand, or was on Mo or a silicide.", "In all 26 whole reactions that were checked against tabulated enthalpies (of metal halides, carbonyls and RuO₄), all four methods put the way from the gaseous precursor to the film too far uphill, by a mean 1.6 to 1.9 eV a molecule (47% to 57% of the mean size). Their spread doesn't show this error, and how it's shared among the steps is unknown.", "A random 162 steps were searched again on PET-MAD alone, about three times as hard and from another seed. In rev-vdW-DF2 its top was over 0.1 eV lower (about 14% of a typical barrier) in 24, and that much higher in 11. Only 10 of the lower ones were converged saddles that lead to the products, and those were at most 0.5 eV lower.", "As a test of the program alone, VASP made r²SCAN+rVV10 single points on the same structures for 1099 steps of smaller fragments without spin. Its barriers differed from our DFT code's by a mean 0.004 eV (0.6% of their mean size), and by at most 0.03."], "outcome": "The top is a saddle that was converged on DFT's forces, with a negative curvature along its mode. DFT relaxations from its two sides gave the structures before and after it. Those could stop at 0.05 eV/Å, so either may be a shelf and no true minimum.", "top_above_the_reactants_eV": {"rev-vdW-DF2": 0.63, "r²SCAN+rVV10": 0.73, "optB88-vdW": 0.66, "RPBE": 0.8, "range": "0.17 eV, 24% of their mean size (0.10 eV without RPBE)"}, "reaction_energy_eV": {"rev-vdW-DF2": -0.44, "r²SCAN+rVV10": -0.4, "optB88-vdW": -0.39, "RPBE": -0.32, "range": "0.12 eV, 31% of their mean size (0.05 eV without RPBE)", "signs": "agree"}, "rates": {"about": "By transition-state theory, at kT/h over the highest in free energy of the top and the two sides, with no tunnelling, diffusion or count of equivalent paths. Where two fragments meet, a constant is per site, and is to be multiplied by both coverages. The adsorbate's atoms vibrate harmonically on a rigid slab, with imaginary modes and those under 50 cm⁻¹ raised to that, which understates the entropy of what is loosely bound.", "°C": [200, 300, 400], "forward": {"rev-vdW-DF2_zero_point_change_to_the_top_eV": -0.03, "rev-vdW-DF2_prefactor_over_the_top_at_300_°C_per_s": "8.1e+12", "log10_rate_constant_per_s": {"rev-vdW-DF2": [6.4, 7.6, 8.4], "r²SCAN+rVV10": [5.4, 6.7, 7.7], "optB88-vdW": [6.2, 7.4, 8.2], "RPBE": [4.7, 6.1, 7.2], "range": [1.7, 1.5, 1.2], "range_without_RPBE": [1.0, 0.9, 0.7]}}, "backward": {"rev-vdW-DF2_zero_point_change_to_the_top_eV": 0.0, "rev-vdW-DF2_prefactor_over_the_top_at_300_°C_per_s": "4.8e+12", "log10_rate_constant_per_s": {"rev-vdW-DF2": [1.3, 3.3, 4.7], "r²SCAN+rVV10": [0.7, 2.8, 4.3], "optB88-vdW": [1.5, 3.5, 4.9], "RPBE": [0.8, 2.9, 4.4], "range": [0.8, 0.7, 0.6], "range_without_RPBE": [0.8, 0.7, 0.6]}}}, "in_rev-vdW-DF2": {"apart": {"MoCp2(NH)*": "Mo to 2 Mo and 1 N; C to 1 Mo (×2); C to 2 Mo (×2); H to 1 Mo (×2); N to 1 Mo", "MoCp2*": "Mo to 4 Mo and 1 N; C to 2 Mo (×2); H to 1 Mo (×2); C to 1 Mo (×2)", "NH*": "N to 4 Mo"}, "along_the_path": {"before": {"eV_against_the_top_on_the_structures_mesh": -0.37, "parting_Mo1–N22_Å": 2.12, "bonded": "Mo to 4 Mo and 1 N; C to 1 Mo (×2); C to 2 Mo (×2); H to 1 Mo (×2); N to 2 Mo"}, "top": {"eV_against_the_top_on_the_structures_mesh": 0.0, "parting_Mo1–N22_Å": 2.58, "bonded": "Mo to 4 Mo and 1 N; C to 1 Mo (×2); C to 2 Mo (×2); H to 1 Mo (×2); N to 2 Mo"}, "after": {"eV_against_the_top_on_the_structures_mesh": -0.67, "parting_Mo1–N22_Å": 3.41, "bonded": "Mo to 4 Mo and 1 N; C to 1 Mo (×2); C to 2 Mo (×2); H to 1 Mo (×2); N to 4 Mo"}}, "at_the_top": {"bonds_to_the_slab_Å": {"Mo1–N(s)": [2.08], "Mo1–Mo(s)": [2.75, 2.77, 3.13, 3.33], "C2–Mo(s)": [2.35], "C4–Mo(s)": [2.3, 2.31], "H5–Mo(s)": [2.07], "C6–Mo(s)": [2.26, 2.36], "H7–Mo(s)": [2.04], "C8–Mo(s)": [2.26], "N22–Mo(s)": [2.08, 2.1]}, "own_bonds_Å": {"C2–C4": 1.47, "C4–H5": 1.15, "C4–C6": 1.48, "C6–H7": 1.15, "C6–C8": 1.45, "Mo1–C10": 2.23, "C2–C10": 1.48, "C8–C10": 1.48, "Mo1–C12": 2.37, "Mo1–C14": 2.35, "C12–C14": 1.42, "Mo1–C16": 2.32, "C14–C16": 1.42, "Mo1–C18": 2.29, "C16–C18": 1.43, "Mo1–C20": 2.34, "C12–C20": 1.43, "C18–C20": 1.43, "Mo1–N22": 2.58}, "bader_charge_e": -1.35, "bader_charges_e": {"Mo1": 1.04, "C2": -0.23, "C4": -0.28, "C6": -0.29, "C8": -0.17, "C10": -0.18, "C12": -0.13, "C14": -0.13, "C16": -0.13, "C18": -0.14, "C20": -0.14, "N22": -1.23}, "work_function_eV": {"clean": 4.16, "with_it": 3.52}, "d_band_centre_of_the_bonded_atoms_when_clean_eV": -0.31, "largest_move_of_a_slab_atom_Å": 0.45, "wavenumbers_cm-1": "267i 55 62 84 129 146 179 196 239 270 301 313 341 344 356 387 423 483 560 563 580 592 612 725 750 753 779 787 792 802 810 819 838 858 869 871 909 913 969 973 991 1003 1022 1049 1052 1054 1108 1114 1141 1227 1243 1247 1276 1311 1346 1363 1404 1414 2420 2480 3004 3041 3051 3080 3130 3135 3148 3154 3351", "structure_Å": "Mo1 0.00 0.00 1.82; C2 -2.66 0.97 2.19; H3 -3.28 0.22 2.70; C4 -3.25 2.10 1.47; H5 -4.35 2.31 1.72; C6 -2.27 3.21 1.50; H7 -2.62 4.28 1.76; C8 -1.11 2.78 2.26; H9 -0.48 3.49 2.80; C10 -1.39 1.43 2.80; H11 -1.32 1.32 3.89; C12 1.50 -1.69 2.52; H13 2.16 -2.24 1.85; C14 1.85 -0.48 3.19; H15 2.80 0.05 3.09; C16 0.75 -0.12 4.02; H17 0.71 0.75 4.67; C18 -0.29 -1.08 3.82; H19 -1.26 -1.08 4.30; C20 0.18 -2.07 2.90; H21 -0.34 -2.97 2.60; N22 1.30 2.11 1.10; H23 1.58 2.32 2.06; Mo(s) -0.48 2.57 0.10; Mo(s) -0.48 -1.70 -0.29; N(s) -0.49 0.42 -0.15; Mo(s) -2.65 0.56 -0.12; Mo(s) 1.80 0.56 -0.21; Mo(s) -4.66 2.51 -0.32; Mo(s) -2.59 4.59 -0.25"}}, "notes": ["Whatever has over nine atoms other than H is in a wider cell than the rest. Each energy is taken against its own cell's clean slab."], "doubts": ["Some of these results are doubtful; see the notes after them."], "notes_on_the_results": {"doubts": ["MoCp2(NH)* had the program's warning on its electronic state: density in vacuum.", "MoCp2(NH)* has a ring that lies on the slab, and holds its Mo by only one carbon, so it's well on the way to splitting.", "MoCp2* has a ring that lies on the slab, and holds its Mo by only one carbon, so it's well on the way to splitting."]}, "run_times": ["a search for a fragment's poses with the learned potential PET-MAD (185 atoms): 1,710 s on 16 vCPUs (AMD EPYC).", "a search for a step's saddles with the learned potential PET-MAD, 2 runs (185 atoms): 1,280 to 2,496 s each on 16 vCPUs (AMD EPYC, Intel Xeon).", "rev-vdW-DF2 search for a saddle and its ends in our DFT code, with the learned potential PET-MAD choosing the steps, 4 runs (185 atoms): 3,131 to 22,474 s each on 16 vCPUs (AMD EPYC, Intel Xeon).", "rev-vdW-DF2 relaxation of a slab in our DFT code (162 atoms): 446 s on 16 vCPUs (Intel Xeon).", "rev-vdW-DF2 single point on a slab in our DFT code, with a search for lower electronic states, 3 runs (162 to 185 atoms): 73 to 841 s each on 16 vCPUs (AMD EPYC, Intel Xeon).", "r²SCAN+rVV10 single point on a slab in our DFT code, with a search for lower electronic states, 2 runs (162 to 185 atoms): 229 to 325 s each on 16 vCPUs (AMD EPYC).", "optB88-vdW single point on a slab in our DFT code, with a search for lower electronic states, 2 runs (162 to 185 atoms): 88 to 93 s each on 16 vCPUs (AMD EPYC, Intel Xeon).", "RPBE single point on a slab in our DFT code, with a search for lower electronic states, 2 runs (162 to 185 atoms): 68 to 73 s each on 16 vCPUs (AMD EPYC).", "searches for saddles and their ends with a learned potential, and not DFT (185 atoms): 43 s on one shared H100.", "rev-vdW-DF2 force constants of an adsorbate by finite differences in our DFT code, 4 runs (185 atoms): 1,954 to 4,183 s each on 16 vCPUs (AMD EPYC, Intel Xeon)."]}